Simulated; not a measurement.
{"formula": "La3PtIn", "space_group": "P2_1/m", "property": "orbital make-up of the electronic states", "method": {"name": "r²SCAN, with Löwdin's projections of the states", "program": "our DFT code", "known_error": "In our tests on 61 crystals, our DFT code and VASP agreed within 0.05 eV on a centre and 1 point on a share nine times in ten, but another choice of orbitals often changes a share by 10 to 60% of itself, and typically moves a centre by 0.1 eV, or by 0.3 for an early metal's d and 0.7 for a metal's p."}, "notes": ["Our DFT code projects the states on free atoms' orbitals, made orthogonal by Löwdin's method, and our own script averages over energy, so counts and shares are approximate.", "A shell's centre is the mean energy of the middle 80% of its filled states, over all its element's atoms, and its marks are the means around their 10% and 90% points. Its count includes its share of the bonds, so a formally empty shell has one too.", "Energies are from the Fermi level, and states are counted down to −12 eV, or −17 for La 5d, In 5s and In 5p. A shell may have gaps between its marks, so its centre is a mean and needn't be a level. Weight in a distant band can pull a mark far out, and the centre too.", "Densities of states are of both spins, and are converged to about 5%, except beside narrow peaks and in dips. Those at the Fermi level are averaged over about 0.1 eV, so beside a steep edge they take in its tail.", "The rest of the states lies in shells that aren't named, such as most elements' outer s, or in no orbital, as between the atoms. Most metals' empty p shells aren't projected on, so their neighbours' counts and shares take in part of that weight.", "The d shell of La is wide enough to take in part of the neighbours' states, so its weight in the filled states and at the Fermi level can be too high.", "The f shell of La is empty in the free atom, so its count is mixed in from other states, and its weight in the filled states and at the Fermi level depends much on the projection.", "These states are calculated without spin–orbit coupling, which would split In 5p and Pt 5d."], "caution": "The crystal's structure or ground state is in some doubt; see the notes after the results.", "values": {"filled_shells": {"La 5d": {"electrons_per_atom": 2.2, "centre_eV": -1.73, "lower_mark_eV": -4.2, "upper_mark_eV": -0.2}, "La 4f": {"electrons_per_atom": 0.2, "centre_eV": -1.74, "lower_mark_eV": -4.0, "upper_mark_eV": -0.1}, "Pt 5d": {"electrons_per_atom": 8.8, "centre_eV": -3.77, "lower_mark_eV": -4.1, "upper_mark_eV": -3.5}, "In 5s": {"electrons_per_atom": 1.2, "centre_eV": -5.24, "lower_mark_eV": -6.7, "upper_mark_eV": -3.1}, "In 5p": {"electrons_per_atom": 2.1, "centre_eV": -1.5, "lower_mark_eV": -4.3, "upper_mark_eV": -0.4}}, "states_at_the_fermi_level_per_eV_per_atom": 1.04, "mean_states_per_eV_per_atom_in_ranges_from_the_fermi_level": {"−1.5 to 0 eV": 0.81, "−0.3 to 0 eV": 1.08, "0 to 0.3 eV": 1.08, "0 to 1.5 eV": 1.19}, "shares_at_the_fermi_level_percent": {"La 5d": 72, "In 5p": 7, "La 4f": 7, "Pt 5d": 2, "In 5s": 1, "the rest": 11}, "states_at_the_fermi_level_per_eV_per_atom_of_its_element": {"La 5d": 1.24, "La 4f": 0.13, "Pt 5d": 0.11, "In 5s": 0.034, "In 5p": 0.38}}, "structure": {"cell": {"a": 7.382, "b": 4.485, "c": 9.533, "beta": 102.37}, "sites": [["La", "2e", 0.032, 0.25, 0.173], ["La", "2e", 0.5501, 0.25, 0.163], ["La", "2e", 0.6536, 0.25, 0.5862], ["Pt", "2e", 0.7253, 0.25, 0.9097], ["In", "2e", 0.1233, 0.25, 0.5856]], "relaxed_in": "r²SCAN", "starting_structure": "a calculated one from the Alexandria database"}, "ground_state": {"method": "r²SCAN", "program": "our DFT code", "energy_above_hull_meV_per_atom": 100, "magnetic_order": "ferromagnetic", "kind_of_order_is_decided_in_this_method": false}, "notes_on_the_results": {"notes": ["Within 1.5 eV of the Fermi level the density of states, per eV and atom and averaged over about 0.1 eV, is highest (1.72) at the upper end of that range. Within 1.5 eV of the Fermi level it is lowest (0.53) at −1.40 eV.", "The remaining notes are on the crystal's structure and ground state.", "The magnetic order is undecided, since the lowest states are too close to rank with confidence. DFT often gives a metal weak moments that the real one lacks, so this one's may not be real."]}, "run_times": {"this_property": ["Our DFT code, r²SCAN single point with density of states, 3 runs (10 atoms, 945-point k-mesh for the density of states, spin-polarised): from 3.1 min (160 k-points) to 5.5 min (576 k-points) on 16 vCPUs (Intel Xeon), summing to 14 min."]}}